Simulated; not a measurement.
{"step": "CH3C(O)O* → CH2C(O)O* + H*", "face": "Rh(211)", "about": "Part of a network of reactions for the thermal atomic layer deposition of Rh on itself. The slab was cut from the crystal at rev-vdW-DF2's lattice (a = 3.811 Å), and is 8.4 Å thick, with its lowest 50% of atoms held. It has (111) terraces three atoms wide, between (100) steps. In rev-vdW-DF2's tests of this slab with Cl, CO and an adatom, a finer k-mesh than the energies' moved an energy of adsorption by up to 0.02 eV (1.3%), a wider cell (where the site was the same) by 0.006 eV (0.4%), and more held layers by 0.03 eV (1.7%), where the percentages are of those energies' mean size. The clean slab has no moment in rev-vdW-DF2, but r²SCAN+rVV10 has a magnetic state that is 2 meV an atom lower, which isn't used.", "method": "Plane-wave PAW DFT in our DFT code. rev-vdW-DF2 made the structures and vibrations, from starts that learned potentials proposed, and r²SCAN+rVV10, optB88-vdW and RPBE are single points on those structures. optB88-vdW is close kin to rev-vdW-DF2, so their agreement shows little, and RPBE has no dispersion, so it binds large fragments too weakly. A star marks what is adsorbed. Each fragment is alone in its cell on a clean face, where a film that grows is crowded and rough. Energies are electronic, with no zero-point energy unless they say so. The slab is Rh72, with its lowest 36 atoms held, in a cell of 1.07 nm² by 25 Å, with a dipole correction. Its k-mesh is 2×2 shifted for structures and 3×3 for energies, which are extrapolated from a Gaussian smearing of 0.2 eV. Each energy had a search for lower electronic states. rev-vdW-DF2's also tested for a magnet, and the other methods have spin only where it found one. Wavenumbers are with the slab held still, so by the reduced mass the stretch of a bond to one of its atoms is too low, by up to about half where that atom is much the lighter. Reactants and products are each at their lowest found, and apart, from runs that aren't among those timed here. Atoms count as bonded within 1.22 times the sum of their covalent radii plus 0.1 Å, and hollows of different stacking aren't told apart.", "search": "The learned potential PET-MAD began 18 scans and 40 guesses with the bonds half made, and refined the lowest, which it also tried at 24 other places. Another learned potential climbed from 32 copies of the lowest tops. DFT tried 2 of the lowest paths, and a lower one may exist. Moves between sites and conformers are taken to be faster than the step. One calculator jumped between all these structures, which is the likely cause of any warning on its trajectory's energy.", "known_errors": ["Against 15 barriers of small molecules on Ru, Rh, Ir and NiAl, derived from measurements (three are those of functionals that match molecular beams, one of them RPBE), the mean absolute error was 0.41 eV (46% of the mean size) in rev-vdW-DF2, 0.50 (55%) in r²SCAN+rVV10, 0.35 (39%) in optB88-vdW and 0.16 (18%) in RPBE. On average rev-vdW-DF2 put the 7 from the gas 0.56 eV (77%) too low, the 5 splittings on the surface 0.29 eV (31%) too low and the 3 recombinations 0.28 eV (22%) too high. In rev-vdW-DF2, 29 differences between them of over 0.2 eV (0.87 on average) were 58% off, and 86% had the right sign. So rev-vdW-DF2 missed our pass mark (0.2 eV and 25%, with differences under 50% off and 85% right in sign). RPBE met it. Trends between faces are barely tested. No measured case had a halogen, a precursor or a large ligand, or was on Mo or a silicide.", "A random 162 steps were searched again on PET-MAD alone, about three times as hard and from another seed. In rev-vdW-DF2 its top was over 0.1 eV lower (about 14% of a typical barrier) in 24, and that much higher in 11. Only 10 of the lower ones were converged saddles that lead to the products, and those were at most 0.5 eV lower.", "As a test of the program alone, VASP made r²SCAN+rVV10 single points on the same structures for 1099 steps of smaller fragments without spin. Its barriers differed from our DFT code's by a mean 0.004 eV (0.6% of their mean size), and by at most 0.03."], "outcome": "The top is a saddle that was converged on DFT's forces, with a negative curvature along its mode. DFT relaxations from its two sides gave the structures before and after it. Those could stop at 0.05 eV/Å, so either may be a shelf and no true minimum.", "top_above_the_reactants_eV": {"rev-vdW-DF2": 1.1, "r²SCAN+rVV10": 1.03, "optB88-vdW": 1.16, "RPBE": 1.67, "range": "0.64 eV, 52% of their mean size (0.13 eV without RPBE)"}, "reaction_energy_eV": {"rev-vdW-DF2": 0.31, "r²SCAN+rVV10": 0.16, "optB88-vdW": 0.35, "RPBE": 0.92, "range": "0.76 eV, 175% of their mean size (0.19 eV without RPBE)", "signs": "agree"}, "rates": {"about": "By transition-state theory, at kT/h over the highest in free energy of the top and the two sides, with no tunnelling, diffusion or count of equivalent paths. Where two fragments meet, a constant is per site, and is to be multiplied by both coverages. The adsorbate's atoms vibrate harmonically on a rigid slab, with imaginary modes and those under 50 cm⁻¹ raised to that, which understates the entropy of what is loosely bound.", "°C": [200, 300, 400], "forward": {"rev-vdW-DF2_zero_point_change_to_the_top_eV": -0.17, "rev-vdW-DF2_prefactor_over_the_top_at_300_°C_per_s": "3.9e+11", "log10_rate_constant_per_s": {"rev-vdW-DF2": [1.7, 3.5, 4.7], "r²SCAN+rVV10": [2.4, 4.0, 5.2], "optB88-vdW": [1.0, 2.9, 4.2], "RPBE": [-4.3, -1.5, 0.5], "range": [6.7, 5.5, 4.7], "range_without_RPBE": [1.4, 1.1, 1.0]}}, "backward": {"rev-vdW-DF2_zero_point_change_to_the_top_eV": -0.03, "rev-vdW-DF2_prefactor_over_the_top_at_300_°C_per_s": "1.0e+13", "log10_rate_constant_per_s": {"rev-vdW-DF2": [4.9, 6.3, 7.4], "r²SCAN+rVV10": [4.0, 5.6, 6.7], "optB88-vdW": [4.5, 6.1, 7.1], "RPBE": [5.2, 6.6, 7.6], "range": [1.2, 1.0, 0.9], "range_without_RPBE": [0.9, 0.7, 0.7]}}}, "in_rev-vdW-DF2": {"apart": {"CH3C(O)O*": "O to 1 Rh (×2)", "CH2C(O)O*": "C to 1 Rh; O to 1 Rh (×2)", "H*": "H to 2 Rh"}, "along_the_path": {"before": {"eV_against_the_top_on_the_structures_mesh": -1.11, "parting_C1–H2_Å": 1.1, "bonded": "O to 1 Rh (×2)"}, "top": {"eV_against_the_top_on_the_structures_mesh": 0.0, "parting_C1–H2_Å": 1.54, "bonded": "C to 1 Rh; H to 1 Rh; O to 1 Rh (×2)"}, "after": {"eV_against_the_top_on_the_structures_mesh": -0.47, "parting_C1–H2_Å": 2.43, "bonded": "C to 1 Rh; H to 3 Rh; O to 1 Rh (×2)"}}, "at_the_top": {"bonds_to_the_slab_Å": {"C1–Rh(s)": [2.33], "H2–Rh(s)": [1.66], "O6–Rh(s)": [2.07], "O7–Rh(s)": [2.06]}, "own_bonds_Å": {"C1–H3": 1.09, "C1–H4": 1.1, "C1–C5": 1.49, "C5–O6": 1.28, "C5–O7": 1.28}, "bader_charge_e": -0.64, "bader_charges_e": {"C1": -0.12, "H2": 0.03, "H3": 0.07, "H4": 0.06, "C5": 1.49, "O6": -1.08, "O7": -1.09}, "work_function_eV": {"clean": 5.15, "with_it": 5.08}, "d_band_centre_of_the_bonded_atoms_when_clean_eV": -1.68, "largest_move_of_a_slab_atom_Å": 0.19, "wavenumbers_cm-1": "954i 109 120 122 256 293 318 381 479 627 697 752 927 1010 1073 1280 1368 1385 1661 2982 3051", "structure_Å": "C1 0.00 0.00 1.64; H2 -0.54 1.01 0.61; H3 1.04 -0.25 1.86; H4 -0.38 0.75 2.35; C5 -0.89 -1.19 1.55; O6 -0.36 -2.35 1.46; O7 -2.16 -0.99 1.53; Rh(s) 0.59 0.59 -0.54; Rh(s) -1.11 -3.66 0.05; Rh(s) -3.24 -1.93 0.05"}}, "run_times": ["a search for a fragment's poses with the learned potential PET-MAD (79 atoms): 1,247 s on 16 vCPUs (Intel Xeon).", "a search for a step's saddles with the learned potential PET-MAD (79 atoms): 453 s on 16 vCPUs (Intel Xeon).", "rev-vdW-DF2 search for a saddle and its ends in our DFT code, with the learned potential PET-MAD choosing the steps (79 atoms): 2,329 s on 16 vCPUs (Intel Xeon).", "rev-vdW-DF2 relaxation of a slab in our DFT code (72 atoms): 34 s on 16 vCPUs (AMD EPYC).", "rev-vdW-DF2 single point on a slab in our DFT code, with a search for lower electronic states, 3 runs (72 to 79 atoms): 25 to 574 s each on 16 vCPUs (AMD EPYC).", "r²SCAN+rVV10 single point on a slab in our DFT code, with a search for lower electronic states, 2 runs (72 to 79 atoms): 122 to 558 s each on 16 vCPUs (AMD EPYC, Intel Xeon).", "optB88-vdW single point on a slab in our DFT code, with a search for lower electronic states, 2 runs (72 to 79 atoms): 38 to 87 s each on 16 vCPUs (AMD EPYC, Intel Xeon).", "RPBE single point on a slab in our DFT code, with a search for lower electronic states, 2 runs (72 to 79 atoms): 29 to 98 s each on 16 vCPUs (AMD EPYC, Intel Xeon).", "searches for saddles and their ends with a learned potential, and not DFT (79 atoms): 26 s on one shared H100.", "rev-vdW-DF2 force constants of an adsorbate by finite differences in our DFT code, 2 runs (79 atoms): 416 to 488 s each on 16 vCPUs (AMD EPYC, Intel Xeon)."]}